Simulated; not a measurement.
{"material": "amorphous Sn₅₂Si₂₆Zn₂₂ oxide", "nominal_atomic_percent": {"O": 64.03, "Si": 9.35, "Sn": 18.71, "Zn": 7.91}, "how_its_cells_were_made": "The learned potential PET-MAD-S 1.6 cooled 6 melts of about 102 atoms (starting temperature 3500 to 3800 K) at 77 to 84 K/ps, with its pressure corrected to DFT's, to 45% of their starting temperature, and then to 300 K in a few ps. VASP, in r²SCAN+rVV10 without spin, then relaxed each glass's atoms and volume at 0 K. Springs kept the hot anions from pairing. So fast a quench leaves more disorder than a real glass has, and the composition may really crystallise or unmix.", "cell": "Number 6 of 6. One cell's values scatter about the glass's.", "atoms_in_the_cell": {"O": 66, "Si": 10, "Sn": 19, "Zn": 8}, "structure": {"method": "A learned potential's quench, last relaxed in r²SCAN+rVV10 by our DFT code.", "cubic_cell_side_angstrom": 10.827, "positions_angstrom": {"O": [[8.11, 7.07, 4.21], [7.98, 1.39, 3.32], [5.35, 10.28, 6.43], [5.09, 5.89, 3.07], [9.21, 7.95, 6.42], [2.21, 2.06, 1.69], [8.76, 8.52, 9.03], [6.47, 7.98, 6.08], [9.89, 3.66, 9.66], [4.73, 4.75, 6.55], [8.32, 0.89, 8.28], [10.63, 10.5, 5.47], [4.58, 2.73, 10.7], [0.64, 1.86, 6.53], [7.72, 5.71, 6.5], [2.45, 7.82, 9.35], [0.96, 4.26, 4.63], [4.01, 8.54, 5.07], [0.84, 5.4, 10.47], [10.77, 6.75, 4.31], [1.93, 3.47, 8.75], [10.08, 9.26, 2.81], [10.59, 4.28, 2.21], [0.24, 1.93, 4.07], [8.44, 5.94, 10.15], [5.77, 3.08, 2.1], [10.71, 8.77, 0.39], [4.76, 0.35, 3.71], [1.52, 8.84, 3.59], [6.93, 7.7, 0.99], [10.55, 4.83, 6.72], [0.13, 0.87, 9.61], [7.04, 9.9, 2.62], [4.16, 8.14, 7.56], [4.15, 8.62, 2.34], [1.72, 10.16, 1.58], [1.55, 7.43, 1.63], [9.66, 6.68, 1.46], [10.16, 1.23, 1.44], [8.94, 4.15, 4.34], [7.85, 0.07, 5.7], [3.95, 5.02, 9.07], [8.5, 2.68, 6.41], [2.91, 6.08, 4.33], [6.25, 1.95, 6.87], [5.0, 9.02, 10.23], [7.97, 4.82, 2.02], [0.15, 9.3, 8.05], [4.82, 0.44, 1.0], [1.29, 7.91, 6.17], [6.24, 4.72, 0.04], [6.26, 3.77, 4.67], [2.71, 0.94, 10.12], [5.18, 0.75, 9.16], [2.33, 0.4, 4.83], [3.6, 2.66, 7.22], [10.68, 6.76, 8.49], [2.65, 10.8, 7.55], [7.18, 4.05, 8.6], [8.31, 10.05, 0.24], [4.17, 6.42, 0.49], [2.27, 5.33, 7.19], [2.62, 4.8, 1.82], [3.38, 3.11, 3.89], [7.38, 2.32, 0.19], [6.22, 6.59, 8.93]], "Si": [[9.91, 8.07, 7.97], [6.05, 3.13, 0.49], [7.81, 7.13, 5.8], [5.04, 8.7, 6.28], [3.32, 4.18, 7.8], [0.76, 8.88, 1.95], [4.28, 1.09, 10.43], [0.85, 0.88, 5.19], [7.77, 1.2, 6.79], [7.02, 5.37, 9.55]], "Sn": [[5.69, 9.37, 1.19], [3.31, 6.69, 2.31], [10.7, 8.71, 4.79], [0.45, 4.8, 8.57], [4.41, 4.67, 4.5], [9.86, 4.87, 0.45], [8.73, 8.03, 0.19], [7.5, 3.24, 3.18], [4.43, 7.26, 9.5], [1.34, 5.97, 5.57], [8.76, 0.02, 2.04], [1.07, 0.87, 0.53], [1.56, 3.46, 2.91], [10.27, 3.23, 5.55], [9.35, 5.8, 3.26], [3.3, 9.84, 3.77], [2.14, 8.9, 7.73], [6.71, 4.01, 6.65], [4.48, 0.92, 7.35]], "Zn": [[9.45, 10.52, 9.38], [8.39, 2.45, 9.4], [4.19, 1.81, 2.59], [6.31, 6.01, 1.62], [6.57, 0.04, 4.31], [1.49, 1.5, 8.35], [3.18, 4.6, 10.82], [1.06, 7.33, 10.52]]}}, "density": {"method": "The volume that VASP's r²SCAN+rVV10 gave after the learned potential's quench.", "known_error": "It was 4% from the measured density (root mean square) in 45 oxide glasses and dense films.", "g_per_cm3": 5.38}, "thermal_conductivity": {"method": "Calculated by the harmonic theory of Allen and Feldman, in r²SCAN+rVV10 without spin, by our plane-wave PAW DFT code. That relaxed the cell's atoms again at its volume, to 0.003 eV/Å, and found its force constants by perturbation theory, at 500 eV and Γ. They were interpolated to 4×4×4 wavevectors, with the long-ranged forces of the Born charges. A mode's diffusivity sums its couplings to the others by the heat flux, and we gave that sum's delta function a Gaussian's standard deviation of 1.1 meV, which is four spacings of the lower half of the modes. The modes have Bose–Einstein statistics, and the structure is frozen at every temperature. Anharmonicity, the long free paths of sound waves, any electrons' heat and a film's interfaces are left out.", "known_error": "It usually reads low, and it failed its check on films. For about 55 bulk oxide glasses at room temperature, it gave a median 0.8 of the measured value, and 0.65 to 1.1 for eight in ten. About a quarter of those were measured as diffusivities, which we multiplied by our own heat capacities. For 19 oxide and nitride films the median was 0.8 too, but that range was 0.5 to 1.6, and it predicted the changes between one laboratory's films no better than assuming none. In–Zn and In–Ga–Zn oxides read 0.45 to 0.75, and no oxide of Hf or Zr could be checked. Other temperatures are nearly unchecked, and the cold values can be much lower still, as Si₃N₄'s was at 100 K.", "at_300_k_w_per_m_k": 0.672, "along_x_y_and_z_at_300_k_w_per_m_k": [0.697, 0.653, 0.667], "by_temperature_w_per_m_k": {"100 K": 0.388, "150 K": 0.505, "200 K": 0.582, "250 K": 0.635, "300 K": 0.672, "400 K": 0.72, "500 K": 0.747, "600 K": 0.764}}, "dielectric_response": {"method": "Perturbation theory in r²SCAN+rVV10 by our DFT code, on a shifted 2×2×2 mesh, with the ions' part from the harmonic modes at Γ. One soft mode can dominate that part in a cell.", "known_error": "These weren't themselves checked against measurements. In 356 oxide cells both constants were a median 2% above those of a method in VASP, whose static constant erred by about 25% against measured oxides. That one was 1.6 to 1.8 times too high for five of nine films with much La or Zr, and only 0.4 to 0.6 of the four highest measured constants, those of Nb₂O₅, SrTa₂O₆, LaLuO₃ and a bismuth borate.", "electronic_dielectric_constant": 3.64, "static_dielectric_constant": 12.0, "mean_born_charges_e": {"O": -1.93, "Si": 3.39, "Sn": 3.99, "Zn": 2.24}}, "run_times": ["r²SCAN+rVV10 relaxation, perturbation theory with a field and Allen–Feldman sums in our DFT code (103 atoms): 558 s on 16 vCPUs (AMD EPYC)."]}